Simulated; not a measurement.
{"formula": "BiInSe3", "space_group": "R3m", "property": "band gap", "method": {"name": "HSE06, without phonons or spin–orbit coupling, but for the values that name the coupling", "program": "dft", "known_error": "In our tests on 56 compounds of Tl, Pb or Bi, HSE06 without spin–orbit coupling missed the measured gap by 0.5 eV on average, and was usually too wide."}, "notes": ["HSE06's band edges were sought on its k-mesh, at points where the ground state's bands lie at or near their edges, and where its own levels pointed to a narrower gap. So a place that symmetry doesn't fix is usually taken from those bands, and is only rough.", "The change that spin–orbit coupling makes to the gap is from HSE06 made self-consistent with it.", "The gap with the coupling is the one to compare with measurement.", "In our tests on 16 gaps under 4 eV, HSE06 with the coupling was 0.2 eV narrower than measured on average, and it can be 1 eV narrower in an ionic crystal.", "Coordinates of k are in the reciprocal axes of the conventional cell.", "The remaining notes are on the crystal's structure and ground state.", "The ground state's two gaps alone don't show whether spin–orbit coupling has inverted the bands."], "structure": {"cell": {"a": 4.046, "c": 28.747}, "sites": [["Bi", "3a", 0, 0, 0], ["In", "3a", 0, 0, 0.2021], ["Se", "3a", 0, 0, 0.3886], ["Se", "3a", 0, 0, 0.5968], ["Se", "3a", 0, 0, 0.8233]], "relaxed_in": "r²SCAN+rVV10", "starting_structure": "a calculated one from the Materials Project"}, "values": {"band_gap_eV": 1.22, "gap_type": "indirect", "valence_top_at": "near k = (0, 0.06, 1.44)", "conduction_bottom_at": "zone-boundary point k = (0, 0, 1.5)", "least_direct_gap_eV": 1.27, "least_direct_gap_at": "zone-boundary point k = (0, 0, 1.5)", "band_gap_with_spin_orbit_eV": 0.65, "least_direct_gap_with_spin_orbit_eV": 0.7}, "measured": ["Measured on InBiSe3 (alloy, R-3m): band gap 0.85 eV (film, optical)."], "ground_state": {"method": "r²SCAN+rVV10", "program": "dft", "energy_above_hull_meV_per_atom": 4, "band_gap_eV": 1.03, "band_gap_with_spin_orbit_eV": 0.52, "magnetic_order": "none"}, "notes_on_the_results": {"notes": ["At their nearest, the two edges' k-points lie 0.10 Å⁻¹ apart."]}, "run_times": {"this_property": ["HSE06 single point with band energies (5 atoms, 121 k-points, bands at 7 k-points): 64 s on 16 vCPUs (AMD EPYC).", "HSE06+SOC single point with band energies (5 atoms, 121 k-points, bands at 4 k-points): 3.2 min on 16 vCPUs (AMD EPYC).", "Together these used 68 vCPU-minutes."]}}